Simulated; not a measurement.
{"material": "Pt(001) on SnO₂(100) (rutile structure)", "family": "metal films on oxides and halides", "design": {"metal": "Pt(001)", "substrate": "SnO2(100)"}, "interface": "Pt(001) on SnO₂(100) (rutile structure)", "metal_structure": "fcc", "model": "A clean film on a clean face, at 0 K. It is strained to a common cell with at least six of its atoms to a layer, and never to a smaller one or a multiple of that, even where the two lattices match, so it usually meets the face at many different sites. The work of adhesion is the work to part them, or twice the metal's surface energy if that is less. The contact angle follows from it by the Young–Dupré equation.", "method": "r²SCAN+rVV10 with PAW at 450 eV, in the DFT code. The learned potential PET-MAD searched for the face's reconstruction and the film's placing, and DFT relaxed the lowest that it found, with the ceramic's lower half held and the film's outer layers rigid. There is no dipole correction. Each material's crystal and surface energy, and an insulator's band edges, were calculated once beforehand, and aren't among this design's timed runs.", "check_against_measurements": {"summary": "The work of adhesion was compared with published wetting, mostly read at second hand (Harding 1970, Ogino 1973, Li 1992, Gladkikh 2015, and others). Nearly all is of liquid drops, whose works were divided by 0.78, the median ratio of the liquids' measured tensions to the calculated surface energies. On 46 pairs, changes were 0.73 J/m² off, against 0.84 for predicting none, but changes of substrate alone were no better than predicting none, and Fe, Co and Ni on silica came out about 1 J/m² too low. So the least change is supported only for a change of metal. A single contact angle, fitted to all pairs, does better, at 0.60. Pairs that reacted in the laboratory were left out, though some are allowed here, such as Ti on MgO. The angle was not scored, and the height and the barrier are unchecked. Three pairs that were found later, on Y₂O₃ and BaTiO₃, were missed by 0.4 to 0.6 J/m², and leave those figures nearly as they are. Only 16 of the listed crystals were compared, so the rest are unchecked, as are films of Sb, Bi and compounds.", "properties": {"work of adhesion": {"bar": "missed, with an error in a change of 0.73 J/m² where at most 0.45 was allowed, and 73% of signs right where 80% were needed", "least_change_taken_as_resolved": "0.8 J/m²"}}, "failed": {"a work of adhesion's change between two substrates": "an error in a change of 0.68 J/m², against a bar of 0.45 and 0.60 for predicting no change"}}, "warnings": ["A barrier below about 1 eV may be no barrier at all, since r²SCAN's Fermi level stops near its own conduction edge, which lies up to 0.8 eV below HSE06's."], "work_of_adhesion_J_per_m2": 1.46, "work_to_part_J_per_m2": 1.46, "work_to_part_before_sides_relax_J_per_m2": 2.96, "work_to_part_by_PET_MAD_J_per_m2": 0.83, "given_back_as_sides_relax_J_per_m2": {"film": 0.17, "ceramic": 1.33}, "contact_angle_degrees": 115, "metal_surface_energy_J_per_m2": 2.5, "ceramic_surface_energy_mean_of_both_faces_J_per_m2": 1.69, "first_layer_above_highest_ceramic_atom_angstrom": 1.45, "first_layer_to_nearest_ceramic_atom": {"Pt–O": {"least_angstrom": 2.02, "mean_angstrom": 2.33, "film_atoms": 14, "film_atoms_near_the_least": 11, "near_means_within_angstrom": 0.35}, "Pt–Sn": {"least_angstrom": 2.55, "mean_angstrom": 2.92, "film_atoms": 14, "film_atoms_near_the_least": 7, "near_means_within_angstrom": 0.35}}, "in_the_top_angstrom_of_a_cell_of_the_bare_face": "1 O", "area_angstrom2": 106.2, "film_principal_strains": [0.0144, -0.0293], "angle_as_laid_between_film_shortest_in_plane_bond_and_face_shortest_repeat_degrees": 7.1, "k_mesh": [3, 2, 1], "electron_barrier_with_HSE06_edges_eV": 0.06, "ceramic_HSE06_gap_on_its_mesh_eV": 2.92, "barrier_range_over_the_middle_atoms_eV": 0.42, "barrier_definition": "The bulk's HSE06 conduction edge, lined up on the electrostatic potential at the slab's middle atoms, less the slab's r²SCAN+rVV10 Fermi level. The range is the span of those atoms' line-ups. That span is between single sites of a thin, relaxed slab, and isn't the mean's error. In 173 test designs the innermost atoms alone moved the mean by at most about 0.25 eV.", "bulk_HSE06_and_r2SCAN_edges_seconds_on_16_CPUs": 33, "structure_relaxed_by_PET_MAD": {"cell_angstrom": [[-4.746, -6.395, 0.0], [9.492, -9.592, 0.0], [0.0, 0.0, 27.749]], "elements": ["O", "O", "O", "O", "O", "O", "O", "Sn", "Sn", "Sn", "Sn", "Sn", "Sn", "Sn", "O", "O", "O", "O", "O", "O", "O", "O", "O", "O", "O", "O", "O", "O", "Sn", "Sn", "Sn", "Sn", "Sn", "Sn", "Sn", "O", "O", "O", "O", "O", "O", "O", "O", "O", "O", "O", "O", "O", "O", "Sn", "Sn", "Sn", "Sn", "Sn", "Sn", "Sn", "O", "O", "O", "O", "O", "O", "O", "O", "O", "O", "O", "O", "O", "O", "Sn", "Sn", "Sn", "Sn", "Sn", "Sn", "Sn", "O", "O", "O", "O", "O", "O", "O", "Pt", "Pt", "Pt", "Pt", "Pt", "Pt", "Pt", "Pt", "Pt", "Pt", "Pt", "Pt", "Pt", "Pt", "Pt", "Pt", "Pt", "Pt", "Pt", "Pt", "Pt", "Pt", "Pt", "Pt", "Pt", "Pt", "Pt", "Pt", "Pt", "Pt", "Pt", "Pt", "Pt", "Pt", "Pt", "Pt", "Pt", "Pt", "Pt", "Pt", "Pt", "Pt", "Pt", "Pt", "Pt", "Pt", "Pt", "Pt", "Pt", "Pt", "Pt", "Pt", "Pt", "Pt", "Pt", "Pt"], "positions_angstrom": [[0.672, -11.191, 5.5], [0.672, -7.993, 5.5], [0.672, -1.598, 5.5], [0.672, -4.796, 5.5], [5.417, -14.388, 5.5], [5.417, -11.191, 5.5], [5.417, -7.993, 5.5], [4.809, -12.789, 6.531], [4.809, -9.592, 6.531], [0.063, -9.592, 6.531], [4.809, -6.394, 6.531], [0.063, -6.394, 6.531], [0.063, -3.197, 6.531], [-4.683, -6.394, 6.531], [3.701, -11.191, 7.392], [3.701, -7.993, 7.392], [-1.045, -7.993, 7.392], [3.701, -4.796, 7.392], [-1.045, -4.796, 7.392], [-1.045, -1.598, 7.392], [3.701, -14.388, 7.392], [6.149, -6.395, 8.046], [1.403, -9.592, 8.046], [1.403, -3.197, 8.046], [1.403, -6.395, 8.046], [-3.343, -6.395, 8.046], [6.149, -12.79, 8.046], [6.149, -9.592, 8.046], [2.372, -11.191, 8.936], [2.372, -7.994, 8.936], [-2.374, -7.994, 8.936], [2.372, -4.796, 8.936], [-2.374, -4.796, 8.936], [7.118, -11.191, 8.936], [7.118, -7.994, 8.936], [3.295, -12.79, 9.857], [3.295, -9.592, 9.857], [-1.451, -9.592, 9.857], [3.295, -6.395, 9.857], [-1.451, -6.395, 9.857], [-1.451, -3.197, 9.857], [8.041, -9.592, 9.857], [0.978, -11.188, 10.48], [0.945, -7.994, 10.444], [0.902, -1.62, 10.422], [0.912, -4.816, 10.425], [5.688, -14.388, 10.432], [5.731, -11.169, 10.477], [5.72, -7.968, 10.471], [4.76, -12.783, 11.298], [4.757, -9.559, 11.319], [-0.026, -9.585, 11.328], [4.721, -6.381, 11.347], [-0.037, -6.412, 11.342], [-0.025, -3.227, 11.326], [9.48, -9.607, 11.307], [3.856, -11.159, 12.238], [3.798, -8.004, 12.234], [-1.019, -8.02, 12.178], [3.76, -4.796, 12.179], [-0.999, -4.81, 12.24], [-0.956, -1.607, 12.295], [3.797, -14.363, 12.196], [6.204, -6.341, 12.897], [1.428, -9.513, 12.86], [1.385, -3.257, 12.817], [1.415, -6.37, 12.824], [-3.348, -6.465, 12.78], [6.157, -12.831, 12.875], [6.214, -9.519, 12.927], [2.403, -11.084, 13.667], [2.39, -7.897, 13.764], [-2.422, -8.084, 13.725], [2.392, -4.809, 13.749], [-2.404, -4.925, 13.734], [7.054, -11.21, 13.684], [7.247, -7.881, 13.747], [3.531, -12.498, 14.644], [3.442, -9.497, 14.623], [3.612, -3.252, 14.359], [3.696, -6.354, 14.336], [-1.218, -6.579, 14.421], [-1.19, -3.604, 14.796], [8.808, -8.866, 14.786], [8.773, -19.786, 16.266], [9.054, -22.649, 16.239], [5.823, -17.598, 16.152], [6.134, -20.374, 16.219], [6.384, -23.121, 16.253], [11.409, -19.497, 16.219], [2.214, -12.606, 16.306], [2.566, -15.29, 16.217], [3.061, -17.9, 16.096], [3.457, -20.722, 16.513], [8.506, -17.008, 16.319], [-0.017, -15.836, 16.274], [0.383, -18.56, 16.198], [5.636, -14.838, 15.985], [9.94, -18.143, 18.288], [10.28, -20.86, 18.229], [6.9, -15.812, 18.285], [7.253, -18.584, 18.284], [7.612, -21.37, 18.29], [7.908, -24.154, 18.295], [3.531, -10.924, 18.288], [3.89, -13.653, 18.256], [4.231, -16.321, 18.2], [4.57, -18.99, 18.264], [4.936, -21.797, 18.362], [1.099, -14.022, 18.245], [1.497, -16.764, 18.232], [1.809, -19.46, 18.28], [8.793, -19.718, 20.286], [9.132, -22.459, 20.286], [5.742, -17.434, 20.286], [6.081, -20.175, 20.286], [6.42, -22.915, 20.286], [11.505, -19.261, 20.286], [2.352, -12.41, 20.286], [2.691, -15.15, 20.286], [3.03, -17.891, 20.286], [3.369, -20.632, 20.286], [8.454, -16.977, 20.286], [-0.021, -15.607, 20.286], [0.318, -18.348, 20.286], [5.403, -14.693, 20.286], [9.979, -18.119, 22.249], [10.318, -20.86, 22.249], [6.928, -15.835, 22.249], [7.267, -18.576, 22.249], [7.606, -21.317, 22.249], [7.945, -24.057, 22.249], [3.538, -10.811, 22.249], [3.877, -13.551, 22.249], [4.216, -16.292, 22.249], [4.555, -19.033, 22.249], [4.894, -21.773, 22.249], [1.165, -14.008, 22.249], [1.504, -16.749, 22.249], [1.843, -19.49, 22.249]]}, "structure_relaxed_by_DFT": {"cell_angstrom": [[-4.746, -6.395, 0.0], [9.492, -9.592, 0.0], [0.0, 0.0, 27.749]], "elements": ["O", "O", "O", "O", "O", "O", "O", "Sn", "Sn", "Sn", "Sn", "Sn", "Sn", "Sn", "O", "O", "O", "O", "O", "O", "O", "O", "O", "O", "O", "O", "O", "O", "Sn", "Sn", "Sn", "Sn", "Sn", "Sn", "Sn", "O", "O", "O", "O", "O", "O", "O", "O", "O", "O", "O", "O", "O", "O", "Sn", "Sn", "Sn", "Sn", "Sn", "Sn", "Sn", "O", "O", "O", "O", "O", "O", "O", "O", "O", "O", "O", "O", "O", "O", "Sn", "Sn", "Sn", "Sn", "Sn", "Sn", "Sn", "O", "O", "O", "O", "O", "O", "O", "Pt", "Pt", "Pt", "Pt", "Pt", "Pt", "Pt", "Pt", "Pt", "Pt", "Pt", "Pt", "Pt", "Pt", "Pt", "Pt", "Pt", "Pt", "Pt", "Pt", "Pt", "Pt", "Pt", "Pt", "Pt", "Pt", "Pt", "Pt", "Pt", "Pt", "Pt", "Pt", "Pt", "Pt", "Pt", "Pt", "Pt", "Pt", "Pt", "Pt", "Pt", "Pt", "Pt", "Pt", "Pt", "Pt", "Pt", "Pt", "Pt", "Pt", "Pt", "Pt", "Pt", "Pt", "Pt", "Pt"], "positions_angstrom": [[0.672, -11.191, 5.5], [0.672, -7.993, 5.5], [0.672, -1.598, 5.5], [0.672, -4.796, 5.5], [5.417, -14.388, 5.5], [5.417, -11.191, 5.5], [5.417, -7.993, 5.5], [4.809, -12.789, 6.531], [4.809, -9.592, 6.531], [0.063, -9.592, 6.531], [4.809, -6.394, 6.531], [0.063, -6.394, 6.531], [0.063, -3.197, 6.531], [-4.683, -6.394, 6.531], [3.701, -11.191, 7.392], [3.701, -7.993, 7.392], [-1.045, -7.993, 7.392], [3.701, -4.796, 7.392], [-1.045, -4.796, 7.392], [-1.045, -1.598, 7.392], [3.701, -14.388, 7.392], [6.149, -6.395, 8.046], [1.403, -9.592, 8.046], [1.403, -3.197, 8.046], [1.403, -6.395, 8.046], [-3.343, -6.395, 8.046], [6.149, -12.79, 8.046], [6.149, -9.592, 8.046], [2.372, -11.191, 8.936], [2.372, -7.994, 8.936], [-2.374, -7.994, 8.936], [2.372, -4.796, 8.936], [-2.374, -4.796, 8.936], [7.118, -11.191, 8.936], [7.118, -7.994, 8.936], [3.295, -12.79, 9.857], [3.295, -9.592, 9.857], [-1.451, -9.592, 9.857], [3.295, -6.395, 9.857], [-1.451, -6.395, 9.857], [-1.451, -3.197, 9.857], [8.041, -9.592, 9.857], [0.966, -11.19, 10.438], [0.938, -7.993, 10.405], [0.889, -1.613, 10.395], [0.91, -4.802, 10.396], [5.672, -14.39, 10.401], [5.712, -11.166, 10.437], [5.708, -7.97, 10.435], [4.757, -12.777, 11.289], [4.76, -9.558, 11.321], [-0.013, -9.582, 11.321], [4.729, -6.378, 11.34], [-0.021, -6.403, 11.327], [-0.024, -3.213, 11.332], [9.473, -9.605, 11.312], [3.849, -11.154, 12.225], [3.8, -7.997, 12.208], [-1.008, -8.008, 12.141], [3.76, -4.79, 12.141], [-1.005, -4.805, 12.189], [-0.98, -1.598, 12.29], [3.784, -14.356, 12.169], [6.233, -6.331, 12.848], [1.452, -9.513, 12.814], [1.389, -3.233, 12.807], [1.425, -6.36, 12.793], [-3.351, -6.461, 12.766], [6.155, -12.831, 12.823], [6.226, -9.518, 12.896], [2.396, -11.079, 13.678], [2.388, -7.89, 13.753], [-2.387, -8.062, 13.72], [2.401, -4.794, 13.74], [-2.395, -4.912, 13.701], [7.021, -11.223, 13.705], [7.25, -7.87, 13.729], [3.62, -12.481, 14.595], [3.477, -9.496, 14.574], [3.657, -3.232, 14.291], [3.718, -6.348, 14.27], [-1.175, -6.521, 14.364], [-1.197, -3.498, 14.663], [8.828, -8.872, 14.719], [8.777, -19.812, 16.209], [9.07, -22.625, 16.183], [5.846, -17.58, 16.12], [6.136, -20.357, 16.183], [6.377, -23.104, 16.212], [11.389, -19.472, 16.169], [2.207, -12.613, 16.192], [2.576, -15.3, 16.144], [3.143, -17.891, 16.09], [3.489, -20.719, 16.39], [8.51, -17.036, 16.272], [0.015, -15.786, 16.207], [0.453, -18.514, 16.057], [5.636, -14.832, 15.939], [9.957, -18.195, 18.227], [10.29, -20.918, 18.18], [6.913, -15.869, 18.196], [7.267, -18.646, 18.202], [7.614, -21.422, 18.209], [7.933, -24.197, 18.197], [3.55, -10.961, 18.158], [3.914, -13.66, 18.13], [4.24, -16.335, 18.126], [4.576, -19.042, 18.18], [4.924, -21.846, 18.266], [1.134, -14.064, 18.183], [1.506, -16.816, 18.178], [1.823, -19.521, 18.17], [8.797, -19.773, 20.162], [9.136, -22.514, 20.162], [5.746, -17.489, 20.162], [6.085, -20.23, 20.162], [6.424, -22.971, 20.162], [11.509, -19.316, 20.162], [2.356, -12.465, 20.162], [2.695, -15.206, 20.162], [3.034, -17.946, 20.162], [3.373, -20.687, 20.162], [8.458, -17.033, 20.162], [-0.017, -15.662, 20.162], [0.322, -18.403, 20.162], [5.407, -14.749, 20.162], [9.984, -18.174, 22.124], [10.322, -20.915, 22.124], [6.932, -15.891, 22.124], [7.272, -18.631, 22.124], [7.61, -21.372, 22.124], [7.95, -24.113, 22.124], [3.542, -10.866, 22.124], [3.882, -13.607, 22.124], [4.22, -16.347, 22.124], [4.56, -19.088, 22.124], [4.898, -21.829, 22.124], [1.17, -14.064, 22.124], [1.508, -16.804, 22.124], [1.848, -19.545, 22.124]]}, "run_times": ["search of a film's placings with PET-MAD (140 atoms): 99 s on 16 vCPUs (Intel Xeon).", "r²SCAN+rVV10 relaxation of a slab, 5 runs (56 to 140 atoms): 38 to 536 s each on 16 vCPUs (AMD EPYC, Intel Xeon).", "r²SCAN+rVV10 levels of a slab (140 atoms): 86 s on 16 vCPUs (AMD EPYC)."]}